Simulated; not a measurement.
{"formula": "Li2SrSiS4", "space_group": "I-42m", "property": "spin–orbit splittings at the band edges", "method": {"name": "r²SCAN with spin–orbit coupling", "program": "dft", "known_error": "In our tests on 11 semiconductors with no atom heavier than tellurium, r²SCAN's split-off energies were typically 5% under the measured ones (in Carrier and Wei, arXiv:cond-mat/0403409), while its gaps are usually too narrow, and its spin splittings have had only one test against measurement (Sakano et al., arXiv:1205.3005)."}, "notes": ["The bands, and so the gap, were made self-consistent with spin–orbit coupling, with no atom moved.", "Coordinates of k are in the reciprocal axes of the conventional cell.", "The remaining notes are on the crystal's structure and ground state.", "The gap in r²SCAN is typically 20 to 30% too narrow, by our tests."], "structure": {"cell": {"a": 6.495, "c": 7.767}, "sites": [["Li", "4d", 0, 0.5, 0.25], ["Sr", "2a", 0, 0, 0], ["Si", "2b", 0, 0, 0.5], ["S", "8i", 0.1903, 0.1903, 0.3434]], "relaxed_in": "r²SCAN", "starting_structure": "a calculated one, made by putting other elements into a structure from the Materials Project or the Crystallography Open Database and relaxing it with the learned potential PET-OMat"}, "values": {"r²SCAN_gap_without_the_coupling_eV": 3.19, "r²SCAN_gap_with_the_coupling_eV": 3.19, "valence_top_at": "zone-boundary point k = (0, 0, 1)", "conduction_bottom_at": "zone-boundary point k = (0, 0, 1)", "valence_spin_splitting_meV": 0, "valence_spin_splitting_coefficient_α_eV_Å": "under 0.05", "conduction_spin_splitting_meV": 0, "conduction_spin_splitting_coefficient_α_eV_Å": "under 0.05"}, "measured": ["Measured: band gap 3.94 eV (powder, 295 K, diffuse reflectance).", "Measured: band gap 3.94 eV (tetragonal)."], "ground_state": {"method": "r²SCAN", "program": "dft", "energy_above_hull_meV_per_atom": 0, "magnetic_order": "none"}, "notes_on_the_results": {"notes": ["Without the coupling, neither edge is a threefold level that lies clear of the other bands, so no split-off energy is given.", "Spins at the valence edge: the band's two branches lie within 1 meV of each other. Near the zone-boundary point k = (0, 0, 1) they have no splitting that is linear in k, or one with a coefficient under 0.05 eV Å. The fit gives about 0.030, which is too small to be resolved here.", "Spins at the conduction edge: the band's two branches lie within 1 meV of each other. Near the zone-boundary point k = (0, 0, 1) they have no splitting that is linear in k, or one with a coefficient under 0.05 eV Å. The fit gives about 0.006, which is too small to be resolved here."]}, "run_times": {"this_property": ["r²SCAN+SOC single point with band energies (8 atoms, 75 k-points, with a search for the band edges over many further k-points): 11 s on 16 vCPUs (AMD EPYC)."]}}